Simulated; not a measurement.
{"formula": "TlNpSe2F", "space_group": "P2_1/m", "property": "Mössbauer parameters", "of": {"nucleus": "237Np"}, "method": {"name": "r²SCAN+rVV10", "program": "dft", "known_error": "In our tests its isomer shifts missed 6 measured ones by 6 mm/s on average, of a range of 92."}, "notes": ["The parameters are for atoms at rest. They are calculated with harder PAW data than usual. Velocities are for the γ ray of 59.54 keV. The coupling is eQVzz, for the ground level's tabulated quadrupole moment Q of +3886 mb (Stone, IAEA, INDC(NDS)-0833, 2021).", "The isomer shift is against NpAl₂, from the density at the nucleus by a straight line that is fitted to the measured shifts of 6 sites. So few sites, of which only one is in a metal, make the known error itself unsure. The one of Np(VI) was missed by 16 mm/s when it was left out of the fit. We haven't compared this nucleus's calculated couplings with measured ones.", "Spin–orbit coupling is left out, which can move the gradients at and beside Tl and Np. In our tests it moved some heavy elements' by next to nothing, and Bi's in Bi₂Se₃ by over half.", "The gradients are those of the magnetic state, whose order, uneven filling of the orbitals or slight distortion can give a site a gradient or an asymmetry that the structure's symmetry forbids.", "The remaining notes are on the crystal's structure and ground state.", "A partly filled 5f shell has several states in r²SCAN, and a calculation can end in one that is up to 0.1 eV per atom above the lowest, with another gap and another ranking of the magnetic orders.", "The ground state's moments on neptunium are the spins alone, without the orbital moments that spin–orbit coupling brings. The real moments on neptunium, and their order, may be quite different, or they may vanish.", "r²SCAN puts the filled 5f levels of neptunium too high and the empty ones too low, so the real gap may be much wider than r²SCAN's.", "r²SCAN+rVV10 can choose the wrong magnetic order, or give one to a crystal that really has none."], "values": {"sites": {"Np": {"isomer_shift_mm_per_s": -3, "quadrupole_coupling_mm_per_s": null}}}, "structure": {"cell": {"a": 7.801, "b": 4.172, "c": 8.928, "beta": 106.5}, "sites": [["Tl", "2e", 0.2286, 0.25, 0.3131], ["Np", "2e", 0.3117, 0.25, 0.8189], ["Se", "2e", 0.6593, 0.25, 0.3821], ["Se", "2e", 0.6947, 0.25, 0.9605], ["F", "2e", 0.0331, 0.25, 0.7429]], "relaxed_in": "r²SCAN+rVV10", "starting_structure": "a calculated one from the Alexandria database"}, "ground_state": {"method": "r²SCAN+rVV10", "program": "dft", "energy_above_hull_meV_per_atom": 123, "magnetic_order": "antiferromagnetic"}, "notes_on_the_results": {"notes": ["At Np the calculation gives a quadrupole coupling eQVzz of −39.61 mm/s, from Vzz = −20.2 towards a neighbouring F and η = 0.72, with Vzz in 10²¹ V/m².", "No quadrupole coupling is given as a value, since the f shell may be partly filled, and this calculation can't be relied on for which of its orbitals are filled.", "No hyperfine field is given, since at Np it usually comes mostly from the 5f electrons' orbital moment, which needs spin–orbit coupling."]}, "run_times": {"this_property": ["r²SCAN+rVV10 single point with electric field gradients (20 atoms, 80 k-points, spin-polarised, 800 eV cutoff): 4.9 min on 16 vCPUs (Intel Xeon)."]}}